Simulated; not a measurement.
{"formula": "ZnB2O4", "space_group": "C2/c", "property": "effective masses", "method": {"name": "r²SCAN without spin–orbit coupling or phonons, as the bare bands' conductivity masses, averaged over each edge's carriers at 300 K", "program": "The DFT code and BoltzTraP2 26.3.1", "known_error": "In our tests against HSE06 with spin–orbit coupling, r²SCAN's mean masses were 8% off for the electrons of 12 semiconductors and 13% off for the holes of nine, which were mostly too light."}, "notes": ["A carrier's mass is the harmonic mean over directions.", "The distance to the next band is the least at one k-point, among the states within 0.1 eV of the edge.", "Coordinates of k are in the reciprocal axes of the conventional cell.", "The remaining notes are on the crystal's structure and ground state.", "The gap in r²SCAN is typically 20 to 30% too narrow, by our tests."], "structure": {"cell": {"a": 9.25, "b": 5.736, "c": 4.398, "beta": 106.01}, "sites": [["Zn", "4e", 0, 0.1822, 0.25], ["B", "8f", 0.19, 0.3914, 0.8811], ["O", "8f", 0.1427, 0.4159, 0.5423], ["O", "8f", 0.1435, 0.1575, 0.9827]], "relaxed_in": "r²SCAN", "starting_structure": "a calculated one from the Open Quantum Materials Database"}, "values": {"electron_mass_mₑ": 0.57, "electron_masses_by_direction_mₑ": {"along a": 0.4, "along b": 0.52, "normal to the ab plane": 1.2}, "electron_density_of_states_mass_mₑ": 0.61, "effective_density_of_conduction_states_at_300_K_per_cm3": 1.2e+19, "conduction_bottom_at": "Γ", "distance_to_the_next_conduction_band_eV": 1.28, "hole_mass_mₑ": 2.0, "hole_masses_by_direction_mₑ": {"at 8° from a": 1.4, "along b": 1.9, "at 8° from the normal to the ab plane": 4.1}, "hole_density_of_states_mass_mₑ": 5.7, "effective_density_of_valence_states_at_300_K_per_cm3": 3.4e+20, "valence_top_at": "near k = (0.26, 0.32, −0.45)", "distance_to_the_next_valence_band_eV": 0.0}, "ground_state": {"method": "r²SCAN", "program": "dft", "energy_above_hull_meV_per_atom": 62, "magnetic_order": "none"}, "run_times": {"this_property": ["r²SCAN single point with band energies, 5 runs (14 atoms, 96 k-points): from 6 s (bands at 245 k-points) to 8 s (bands at 320 k-points) on 16 vCPUs (AMD EPYC), summing to 37 s.", "r²SCAN single point with band energies (14 atoms, 96 k-points, bands at 1 k-point): 6 s on 4 vCPUs (AMD EPYC).", "BoltzTraP2, band interpolation and Boltzmann transport (14 atoms, 4 bands, 632 irreducible k-points): 11 s on 4 vCPUs (Intel Xeon).", "Together these used 11 vCPU-minutes."]}}